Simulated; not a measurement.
{"formula": "Sr2ZnGe2OS6", "space_group": "P-42_1m", "property": "band gap", "method": {"name": "HSE06, without phonons or spin–orbit coupling, but for the values that name the coupling", "program": "dft", "known_error": "In our tests on 150 semiconductors to which it gave 1 to 4 eV, HSE06 missed the measured gap by 0.3 eV on average, and was up to about 1 eV too narrow in ionic ones."}, "values": {"band_gap_eV": 3.59, "gap_type": "indirect", "valence_top_at": "M", "conduction_bottom_at": "Γ", "least_direct_gap_eV": 3.64, "least_direct_gap_at": "Γ", "band_gap_with_spin_orbit_eV": 3.59}, "measured": ["Measured: band gap 3.0 eV (tetragonal).", "Measured: band gap 3.73 eV (tetragonal).", "Measured: band gap 3.73 eV (optical).", "Measured: band gap 3.3 eV (tetragonal)."], "structure": {"cell": {"a": 9.443, "c": 6.205}, "sites": [["Sr", "4e", 0.1584, 0.6584, 0.4998], ["Zn", "2a", 0, 0, 0], ["Ge", "4e", 0.3735, 0.8735, 0.0768], ["O", "2c", 0, 0.5, 0.8047], ["S", "4e", 0.3658, 0.8658, 0.7306], ["S", "8f", 0.0625, 0.1759, 0.7568]], "relaxed_in": "r²SCAN", "starting_structure": "a measured one from the Crystallography Open Database"}, "ground_state": {"method": "r²SCAN", "program": "dft", "energy_above_hull_meV_per_atom": 0, "band_gap_eV": 2.87, "magnetic_order": "none"}, "notes_on_the_results": {"notes": ["Spin–orbit coupling doesn't change the gap in r²SCAN on this structure, and so is taken not to change HSE06's."]}, "run_times": {"this_property": ["HSE06 single point with band energies (24 atoms, 16 k-points, bands at 2 k-points): 44 s on 16 vCPUs (AMD EPYC).", "r²SCAN+SOC single point with band energies (24 atoms, 16 k-points, with a search for the band edges over many further k-points): 2.0 min on 16 vCPUs (AMD EPYC).", "Together these used 44 vCPU-minutes.", "Of these, the runs added for a study of the band edges with spin–orbit coupling (methods run: r²SCAN+SOC) used 33 vCPU-minutes.", "A calculation may also rest on runs that weren't added for it."]}}